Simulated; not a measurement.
{"formula": "SrLaAlS4", "space_group": "P2_1/m", "property": "effective masses", "method": {"name": "r²SCAN without spin–orbit coupling or phonons, as the bare bands' conductivity masses, averaged over each edge's carriers at 300 K", "program": "The DFT code and BoltzTraP2 26.3.1", "known_error": "In our tests against HSE06 with spin–orbit coupling, r²SCAN's mean masses were 8% off for the electrons of 12 semiconductors and 13% off for the holes of nine, which were mostly too light."}, "notes": ["A carrier's mass is the harmonic mean over directions.", "The distance to the next band is the least at one k-point, among the states within 0.1 eV of the edge.", "Coordinates of k are in the reciprocal axes of the conventional cell.", "The remaining notes are on the crystal's structure and ground state.", "The gap in r²SCAN is typically 20 to 30% too narrow, by our tests."], "values": {"electron_mass_mₑ": 0.67, "electron_masses_by_direction_mₑ": {"at 11° from c": 0.53, "along b": 0.71, "at 11° from the normal to the bc plane": 0.86}, "electron_density_of_states_mass_mₑ": 0.67, "effective_density_of_conduction_states_at_300_K_per_cm3": 1.4e+19, "conduction_bottom_at": "zone-boundary point k = (0.5, 0, 0)", "distance_to_the_next_conduction_band_eV": 0.92, "hole_mass_mₑ": 0.79, "hole_masses_by_direction_mₑ": {"along b": 0.3, "at 8° from the normal to the bc plane": 2.8, "at 8° from c": 9.3}, "hole_density_of_states_mass_mₑ": 1.6, "effective_density_of_valence_states_at_300_K_per_cm3": 5.3e+19, "valence_top_at": "Γ", "distance_to_the_next_valence_band_eV": 0.32}, "structure": {"cell": {"a": 6.668, "b": 6.667, "c": 8.18, "beta": 107.58}, "sites": [["Sr", "2e", 0.2366, 0.25, 0.434], ["La", "2e", 0.2776, 0.25, 0.9466], ["Al", "2e", 0.7327, 0.25, 0.8066], ["S", "2e", 0.9214, 0.25, 0.0832], ["S", "2e", 0.9314, 0.25, 0.6327], ["S", "4f", 0.4969, 0.0035, 0.246]], "relaxed_in": "r²SCAN", "starting_structure": "a calculated one from the Alexandria database"}, "ground_state": {"method": "r²SCAN", "program": "dft", "energy_above_hull_meV_per_atom": 28, "magnetic_order": "none"}, "run_times": {"this_property": ["r²SCAN single point with band energies, 6 runs (14 atoms, 24 k-points): from 8 s (bands at 53 k-points) to 19 s (bands at 320 k-points) on 16 vCPUs (AMD EPYC), summing to 87 s.", "BoltzTraP2, band interpolation and Boltzmann transport (14 atoms, 3 bands, 728 irreducible k-points): 20 s on 4 vCPUs (AMD EPYC).", "Together these used 25 vCPU-minutes."]}}